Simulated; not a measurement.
{"material": "perovskite PbTiO₃ with 1 Zr for Ti in 8 formula units, stress-free", "wanted": "its permittivity, soft modes and gap, as a capacitor's dielectric", "series": ["perovskite ATiO₃ with 1 Zr for Ti in 8 formula units, stress-free: A changes", "perovskite PbTiO₃ with n times 1 Zr for Ti, with its cations in a quasi-random order, stress-free: the share changes"], "method": "Plane-wave PAW DFT in VASP 6.6.1 (a patched build, r10), at 0 K and without spin, in a neutral periodic cell, Pb₈Ti₇ZrO₂₄. It has a cutoff of 600 eV, mostly the GW potentials, a correction for Pulay stress, and 8 k-points, moved a quarter of a step off Γ. The learned potential PET-MAD searched for distortions from 34 shaken starts, and PBEsol relaxed its lowest minimum. Each functional relaxed the atoms and the lattice itself, and went on downhill wherever a vibration at Γ was unstable, alone or with a strain, whose stiffness was taken from the learned potential. So only distortions with this cell's period were tried. Force constants are by central differences: along all 117 directions in PBEsol, and along the soft and polar ones (24 in r²SCAN+rVV10 and 27 in the LDA) in the others, with PBEsol's between the rest. Optical permittivities and Born charges are by perturbation theory, which VASP doesn't have for meta-GGAs. So each permittivity that is labelled r²SCAN+rVV10 has that functional's structure and forces, but PBEsol's optical part and Born charges on that structure. For fields of 1 MV/cm, the atoms are relaxed at fixed strain under the field's forces on their zero-field Born charges, with the symmetry that the field leaves. Gaps are on a finer mesh through Γ. A hybrid's is for the r²SCAN+rVV10 structure, as PBEsol's gap there plus the hybrid's change from it on a coarse mesh. The dielectric-dependent hybrid is PBE0 with its share of exact exchange set to 1 over PBEsol's mean optical permittivity there.", "definitions": "Permittivities are relative and at fixed strain, for one domain with classical ions at 0 K, and have no part from moving walls, hopping defects or carriers. a, b and c are the conventional axes of the ideal perovskite structure, as this cell deforms them. Where it shears them, values along a, b and c are along the three perpendicular directions that lie nearest to them. A mean is a third of the trace. A numerical range is for every force constant being 0.1 eV/Å² stiffer or softer, and a permittivity is given as over a value where a direction that carries a dipole is too flat to resolve. The permittivity between two fields is the change in electric displacement over the change in field, each applied to the relaxed cell. An axis's soft mode is the lowest transverse vibration that gives at least a tenth of the ions' permittivity along it, or else the one that gives most. Where several give about a tenth, a slight change in the forces can change which that is. A negative frequency is an imaginary one. A polar distortion is one that allows a polarisation which the ions on their ideal sites wouldn't, and may be only a dopant's off-centring. Shifts are from the nearest ideal sites, less the anions' mean shift. Their polarisation has no part from the electrons, and includes that of the atoms that move around a dopant or vacancy, which isn't ferroelectricity. Space groups hold within 0.012 Å, and coordinations are Hoppe's effective ones. A cell's framework is the bonds of the cations on Ti's sites, up to 1.3 times each one's mean length. The cell counts as its phase while it keeps most of the ideal framework's bonds, gains few others, and keeps roughly its shape, so it may be tilted, distorted, or rebuilt around a dopant.", "known_errors": ["Against measurements, where the first method is judged by marks that were set beforehand. In these checks alone, a cell with any polar distortion counts as having a 1/ε of 0, since none of the measured crystals is ferroelectric.", "1/ε of titanates and KTaO₃ at room temperature, in r²SCAN+rVV10, PBEsol and the LDA: 5 values are off by a mean 46%, 61% and 32%, or with signs −43%, −61% and −12% (mark 20%). That misses. Scored again afterwards, with each polar cell's own permittivity: 5 values are off by a mean 36%, 42% and 32%, or with signs −33%, −41% and −12%.", "1/ε of rutile, titanates and BaZrO₃ under 50 K, in r²SCAN+rVV10, PBEsol and the LDA: 6 values are off by a mean 32%, 49% and 31%, or with signs −27%, −49% and −2.7% (mark 20%). That misses.", "1/ε between undoped oxides or their axes, in r²SCAN+rVV10, PBEsol and the LDA: 20 changes are off by 23%, 24% and 26% of their mean size (mark 50%); the sign is right in 20, 20 and 20 of 20 (mark 80%). That passes. Scored again afterwards, with each polar cell's own permittivity: 20 changes are off by 24%, 26% and 26% of their mean size; the sign is right in 20, 19 and 20 of 20.", "1/ε with doping or alloying, in rutile, perovskites and MgO, where Al in rutile has only a sign, in r²SCAN+rVV10, PBEsol and the LDA: 7 changes are off by 132%, 122% and 136% of their mean size (mark 50%); the sign is right in 8, 5 and 7 of 10 (mark 80%). That misses. Scored again afterwards, with each polar cell's own permittivity: 7 changes are off by 62%, 72% and 63% of their mean size; the sign is right in 8, 6 and 7 of 10.", "Whether a crystal, alloy or strained film is ferroelectric when cold, in r²SCAN+rVV10, PBEsol and the LDA: it's right in 17, 15 and 17 of 19 (mark 80%). That passes.", "SrTiO₃'s permittivity between ±1 MV/cm at room temperature, from a fit that is probably extrapolated, and which of two directions in rutile a field lowers more, in r²SCAN+rVV10, PBEsol and the LDA: 1 value is off by 39%, 54% and 17%, or with signs 39%, 54% and 17% (mark 30%); the sign is right in 1, 1 and 1 of 1 (mark 100%). That misses.", "Undoped oxides' soft modes at room temperature, in r²SCAN+rVV10, PBEsol and the LDA: 11 values are off by a mean 17%, 27% and 15%, or with signs −14%, −27% and −9% (mark 15%). That misses.", "Undoped oxides' lattice constants at room temperature, in r²SCAN+rVV10, PBEsol and the LDA: 12 values are off by a mean 0.2%, 0.3% and 1.2%, or with signs −0.2%, −0.3% and −1.2% (mark 0.5%). That passes.", "Undoped oxides' optical permittivity, which for the first method is PBEsol's on its structure, in r²SCAN+rVV10, PBEsol and the LDA: 7 values are off by a mean 15%, 16% and 15%, or with signs 15%, 16% and 15% (mark 10%). That misses.", "Undoped oxides' gaps, mostly optical ones, in HSE06, the dielectric-dependent hybrid, r²SCAN+rVV10, PBEsol and the LDA: 18 values are off by a mean 8%, 6%, 29%, 42% and 40%, or with signs −2.6%, 3.0%, −29%, −42% and −40% (mark 10%); 11 changes are off by 38%, 20%, 38%, 48% and 43% of their mean size (mark 50%); the sign is right in 10, 11, 10, 9 and 10 of 11 (mark 80%). That passes.", "A ferroelectric cell's permittivity is that of one frozen domain. So a dopant or strain that makes it more polar can lower it here, and yet raise it at room temperature, by bringing the Curie point nearer. No such permittivity has a check against measurements.", "A finer k-mesh moved a soft mode's force constant by up to 0.1 eV/Å² in rutile, anatase and SrTiO₃, which is about 3% of a permittivity of 100, and 30% of one of 1,000. Equivalent axes can differ by as much. Four cases were repeated whole on finer meshes, which moved their gaps by under 1%.", "In the first 63 repeats in Quantum ESPRESSO, with other potentials, PBEsol's 1/ε differed by a median 3%. Soft crystals differed more: KTaO₃'s permittivity was about 330 here and 2,500 there, and BaO's 109 and 75.", "A doped cell is one arrangement, and not an average over them. So the arrangement, and the cell's shape, can decide the sign of a change, and of a trend with the share.", "The learned potential slightly favours polar forms. Of the first 135 cells that were searched again from another seed, two ended lower, by 1 and 4 meV per formula unit. "], "doubts": ["Some of these results are doubtful; see the notes after them."], "static_permittivity_along_a_b_c": {"r²SCAN+rVV10": [122, 122, 24.1], "PBEsol": [116, 116, 24.0], "LDA": [197, 197, 29.0]}, "mean_static_permittivity": {"r²SCAN+rVV10": 89.3, "PBEsol": 85.2, "LDA": 141}, "optical_permittivity_along_a_b_c": {"PBEsol on the r²SCAN+rVV10 structure": [7.15, 7.15, 6.65], "PBEsol": [7.12, 7.12, 6.61], "LDA": [7.4, 7.4, 6.91]}, "along b (the most polarisable axis in PBEsol)": {"static_permittivity's_numerical_range": {"r²SCAN+rVV10": [115, 130], "PBEsol": [109, 123], "LDA": [179, 219]}, "permittivity_between_fields_of_±1_MV_per_cm": {"r²SCAN+rVV10": 120, "PBEsol": 114, "LDA": 183}, "polarisation_gained_in_each_field_uC_per_cm2": {"r²SCAN+rVV10": [10.54, 10.54], "PBEsol": [10.01, 10.01], "LDA": [16.13, 16.13]}, "energy_stored_in_each_field_J_per_cm3": {"r²SCAN+rVV10": [5.21, 5.21], "PBEsol": [4.95, 4.95], "LDA": [7.78, 7.78]}}, "soft_mode_along_a_b_c_per_cm": {"r²SCAN+rVV10": [82, 82, 152], "PBEsol": [82, 82, 149], "LDA": [63, 63, 145]}, "its_share_of_the_ions'_permittivity": {"r²SCAN+rVV10": [0.61, 0.61, 0.47], "PBEsol": [0.6, 0.6, 0.42], "LDA": [0.15, 0.15, 0.45]}, "the_cell's_lowest_and_highest_optical_vibration_per_cm": {"PBEsol": [48, 827]}, "gap_eV": {"r²SCAN+rVV10": 2.06, "PBEsol": 1.7, "LDA": 1.56, "HSE06": 2.98, "dielectric-dependent hybrid": 2.86}, "dielectric-dependent_hybrid's_share_of_exact_exchange": 0.143, "space_group": {"r²SCAN+rVV10": "P4mm, with a polar distortion", "PBEsol": "P4mm, with a polar distortion", "LDA": "P4mm, with a polar distortion"}, "a_b_c_A": {"r²SCAN+rVV10": [3.91, 3.91, 4.204], "PBEsol": [3.9, 3.9, 4.224], "LDA": [3.884, 3.884, 4.091]}, "angles_deg": {"r²SCAN+rVV10": [90.0, 90.0, 90.0], "PBEsol": [90.0, 90.0, 90.0], "LDA": [90.0, 90.0, 90.0]}, "volume_per_formula_unit_A3": {"r²SCAN+rVV10": 64.28, "PBEsol": 64.25, "LDA": 61.73}, "mean_polar_shift_of_Ti_along_a_b_c_A": {"r²SCAN+rVV10": [0.0, 0.0, -0.342], "PBEsol": [0.0, 0.0, -0.351], "LDA": [0.0, 0.0, -0.293]}, "polarisation_of_the_ions'_shifts_by_formal_charges_uC_per_cm2": {"r²SCAN+rVV10": 59.1, "PBEsol": 60.8, "LDA": 53.1}, "mean_angle_at_the_anions_that_join_octahedra_deg": {"r²SCAN+rVV10": 166.4, "PBEsol": 166.1, "LDA": 168.0}, "what_explains_them_in_r²SCAN+rVV10": {"by_element": {"Pb": {"mean_bond_A": 2.631, "shortest_bond_A": 2.5, "coordination": 7.9, "largest_shift_A": 0.54, "mean_PBEsol_born_charge_along_a_b_c_e": [3.75, 3.75, 3.36]}, "Ti": {"mean_bond_A": 1.915, "shortest_bond_A": 1.752, "coordination": 4.8, "largest_shift_A": 0.38, "mean_PBEsol_born_charge_along_a_b_c_e": [5.99, 5.99, 5.18]}, "Zr": {"mean_bond_A": 2.053, "shortest_bond_A": 1.959, "coordination": 5.3, "largest_shift_A": 0.31, "mean_PBEsol_born_charge_along_a_b_c_e": [6.13, 6.13, 5.92]}, "O": {"largest_shift_A": 0.16, "mean_PBEsol_born_charge_along_a_b_c_e": [-3.25, -3.25, -2.88]}}, "framework's_bonds": {"ideal": 48, "lost": 1, "new": 0}, "valence_edge": {"over_the_mean_potential_at_the_oxygen_cores_eV": 122.91, "elements'_shares": {"O": 0.66, "Pb": 0.33}}, "conduction_edge": {"over_the_mean_potential_at_the_oxygen_cores_eV": 124.97, "elements'_shares": {"Ti": 0.98}}}, "changes": {"from": "perovskite PbTiO₃, stress-free", "1000 over the mean static permittivity": {"r²SCAN+rVV10": -3.4, "PBEsol": -4.5, "LDA": -0.9, "methods_agree_on_the_sign": "yes"}, "the permittivity between fields of ±1 MV/cm along the most polarisable axis": {"r²SCAN+rVV10": 30.2, "PBEsol": 33.0, "LDA": 18.0, "methods_agree_on_the_sign": "yes"}, "the gap, in eV": {"r²SCAN+rVV10": 0.0, "PBEsol": 0.0, "LDA": 0.03, "HSE06": 0.01, "dielectric-dependent hybrid": 0.02, "methods_agree_on_the_sign": "too close to tell"}}, "a_further_search": "A search three times as long as the first, from another seed, ended no more than 0.5 meV per formula unit lower in PBEsol.", "r²SCAN+rVV10_structure": {"cell_A": [[7.821, 0.0, 0.0], [0.0, 7.821, 0.0], [0.0, 0.0, 8.408]], "fractional_positions": {"Pb": "0.9942 0.9942 0.9630; 0.0011 0.0011 0.4558; 0.9942 0.5058 0.9630; 0.0011 0.4989 0.4558; 0.5058 0.9942 0.9630; 0.4989 0.0011 0.4558; 0.5058 0.5058 0.9630; 0.4989 0.4989 0.4558", "Ti": "0.2500 0.2500 0.2313; 0.2500 0.7500 0.2298; 0.2500 0.7500 0.7284; 0.7500 0.2500 0.2298; 0.7500 0.2500 0.7284; 0.7500 0.7500 0.2335; 0.7500 0.7500 0.7254", "Zr": "0.2500 0.2500 0.7336", "O": "0.2500 0.2500 0.0191; 0.9991 0.2500 0.2682; 0.2500 0.9991 0.2682; 0.2500 0.2500 0.5006; 0.9902 0.2500 0.7770; 0.2500 0.9902 0.7770; 0.2500 0.7500 0.0214; 0.9996 0.7500 0.2706; 0.2500 0.5009 0.2682; 0.2500 0.7500 0.5180; 0.9982 0.7500 0.7711; 0.2500 0.5098 0.7770; 0.7500 0.2500 0.0214; 0.5009 0.2500 0.2682; 0.7500 0.9996 0.2706; 0.7500 0.2500 0.5180; 0.5098 0.2500 0.7770; 0.7500 0.9982 0.7711; 0.7500 0.7500 0.0225; 0.5004 0.7500 0.2706; 0.7500 0.5004 0.2706; 0.7500 0.7500 0.5159; 0.5018 0.7500 0.7711; 0.7500 0.5018 0.7711"}}, "notes_on_the_results": {"doubts": ["The functionals end in different forms of the perovskite cell, whose framework's bonds number 47 in r²SCAN+rVV10, 45 in PBEsol and 48 in the LDA.", "In r²SCAN+rVV10, PBEsol and the LDA the cell is polar, so its permittivity may be a frozen ferroelectric's, and far from that at room temperature."]}, "run_times": ["a search with the learned potential PET-MAD, 4 runs (20 to 40 atoms): 65 to 260 s each on 16 vCPUs (AMD EPYC).", "PBEsol relaxation in VASP, 3 runs (40 atoms): 771 to 1,114 s each on 32 vCPUs (AMD EPYC, Intel Xeon).", "PBEsol forces on displaced atoms in VASP, 3 runs (40 atoms): 1,854 to 3,129 s each on 32 vCPUs (AMD EPYC, Intel Xeon).", "r²SCAN+rVV10 relaxation in VASP (40 atoms): 1,856 s on 32 vCPUs (AMD EPYC).", "PBEsol permittivity and Born charges by perturbation theory in VASP, 2 runs (40 atoms): 3,141 to 4,572 s each on 32 vCPUs (AMD EPYC).", "r²SCAN+rVV10 forces on displaced atoms in VASP, 3 runs (40 atoms): 977 to 1,576 s each on 32 vCPUs (AMD EPYC).", "r²SCAN+rVV10 relaxation under constant forces in VASP (40 atoms): 2,223 s on 32 vCPUs (Intel Xeon).", "r²SCAN+rVV10 levels on a fine mesh in VASP (40 atoms): 1,187 s on 32 vCPUs (AMD EPYC).", "PBEsol relaxation under constant forces in VASP (40 atoms): 547 s on 32 vCPUs (Intel Xeon).", "PBEsol levels on a fine mesh in VASP, 2 runs (40 atoms): 499 to 932 s each on 32 vCPUs (AMD EPYC, Intel Xeon).", "LDA relaxation in VASP, 2 runs (40 atoms): 419 to 1,220 s each on 32 vCPUs (AMD EPYC).", "LDA forces on displaced atoms in VASP, 2 runs (40 atoms): 437 to 1,879 s each on 32 vCPUs (AMD EPYC).", "LDA permittivity and Born charges by perturbation theory in VASP (40 atoms): 4,541 s on 32 vCPUs (AMD EPYC).", "LDA relaxation under constant forces in VASP (40 atoms): 772 s on 32 vCPUs (AMD EPYC).", "LDA levels on a fine mesh in VASP (40 atoms): 727 s on 32 vCPUs (AMD EPYC).", "HSE06 single point in VASP, 3 runs (20 to 40 atoms): 475 to 2,080 s each on 32 vCPUs (AMD EPYC, Intel Xeon).", "dielectric-dependent hybrid single point in VASP (40 atoms): 1,980 s on 32 vCPUs (AMD EPYC).", "PBEsol relaxation in VASP, 5 runs (20 atoms): 95 to 377 s each on 16 vCPUs (AMD EPYC, Intel Xeon).", "PBEsol forces on displaced atoms in VASP, 3 runs (20 atoms): 807 to 1,445 s each on 16 vCPUs (AMD EPYC, Intel Xeon).", "r²SCAN+rVV10 relaxation in VASP, 2 runs (20 atoms): 641 to 903 s each on 16 vCPUs (AMD EPYC).", "PBEsol permittivity and Born charges by perturbation theory in VASP, 2 runs (20 atoms): 1,447 to 1,710 s each on 16 vCPUs (AMD EPYC).", "r²SCAN+rVV10 forces on displaced atoms in VASP, 5 runs (20 atoms): 616 to 948 s each on 16 vCPUs (AMD EPYC, Intel Xeon).", "LDA relaxation in VASP, 2 runs (20 atoms): 342 to 854 s each on 16 vCPUs (AMD EPYC).", "LDA forces on displaced atoms in VASP, 2 runs (20 atoms): 964 to 1,448 s each on 16 vCPUs (AMD EPYC).", "PBEsol levels on a fine mesh in VASP, 2 runs (20 atoms): 129 to 168 s each on 16 vCPUs (Intel Xeon)."]}